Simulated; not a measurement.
{"property": "capture of carriers at a defect's level", "host": "4H-SiC", "formula": "SiC", "space_group": "P6_3mc", "defect": "As on a site of Si next to an interstitial C", "symbol": "As_Si–C_i", "level": "(+1/0)", "lies_on": "the hexagonal site of Si", "method": "Every value is calculated by DFT, and not measured, in our plane-wave PAW DFT code. Each is under its method's name: the screened hybrid HSE06; DD-r²SCAN, which is r²SCAN with a share of 1/ε∞ = 0.151 of unscreened exact exchange; the middle-range hybrid HISS; or plain r²SCAN, whose gap is too narrow. The cell has 160 sites, on r²SCAN's lattice, with a shifted 2×2×2 k-mesh and smooth cutoffs centred on 390 eV (HSE06, DD-r²SCAN, HISS and r²SCAN). Each charge's start came from a search of many sites, shapes and spins in r²SCAN and HSE06, on an earlier build. HSE06 relaxed those starts. To find two states that a downhill path joins, one charge's structure is then given the other charge and relaxed. Each method relaxed both states at those spins, and followed each along the line through the minima, with closed shells kept unpolarised. Lower electronic states were searched for at both minima's structures, and not at the other points. The points take a looser SCF tolerance than the default, which moved a test's energy by under 0.2 meV. Where the carrier leaves its orbital on the defect, the difference of the two curves is extended as a straight line. Levels have Kumagai and Oba's correction (Phys. Rev. B 89, 195205), and count from that method's own band edges. The ions beyond the cell are added, as a second vibration that a point charge displaces, to the relaxation energies, Huang–Rhys factors, light, barriers and cross-sections. Cross-sections follow Alkauskas, Yan and Van de Walle (Phys. Rev. B 90, 075202), on each method's anharmonic curves. All take HSE06's electron–phonon coupling with the bands within 26 meV of the edge, uncorrected for the cell's charge, and a point charge's Sommerfeld factor at HSE06's harmonic mean mass. That analysis is by our own code. There is no spin–orbit coupling, dispersion term, vibrational entropy or narrowing of the gap by vibrations.", "lab_check": {"result": "This kind missed most of the marks that were set before it was compared with measurements. Only its levels passed. The figures are HSE06's, mostly for Si, Ge and GaN, and no gate oxide or silicon nitride was checked.", "levels": "Passed in HSE06 and DD-r²SCAN, and missed in the other two. 55 of 57 were found, and missed by 0.13 eV on average (10% of the gap), and by up to 0.67. DD-r²SCAN's missed by 0.13, HISS's by 0.18 and r²SCAN's by 0.28. Differences within a host missed by 0.14 eV, which is 90% of their mean size, though those over 0.2 eV had the right sign in 93% of pairs. The only three in oxides (Ga₂O₃ and ZnO) were all about 0.4 eV too shallow (34 to 71% of their depth). HSE06's gaps of GaN and AlN are 8% too narrow, and the other hybrids' 5 to 16% too wide. Oxides' gaps may be further off.", "relaxation_energies": "Missed. 20 were too large by 0.17 eV on average (53% of the measured mean), as an offset and not a factor, and the other hybrids' were larger still. In GaN about 0.07 eV of that comes from how the measured ones are defined. Changes within a host were good to 28%, and those over 0.1 eV had the right sign in 96% of pairs. Ten phonon energies were 37% too low, largely as they leave out the ions beyond the cell.", "light": "Missed. All 16 energies were too low, by 0.45 eV on average (17%; DD-r²SCAN's missed by 12% and HISS's by 11%) and by up to 1.3 in ZnO, though changes over 0.2 eV within a host all had the right sign. Ten widths in GaN were within 11% on average, but their order was unreliable.", "cross_sections": "Missed badly. 30 of 44 got a value. The 16 that release under three times their relaxation energy were off by a median factor of 10, and by up to 10⁵. The other 14 were off by a median factor of about 6,000, and by up to 10¹⁰ or more, nearly all too low, as were all 7 at attractive centres.", "barriers": "Missed. The cross-sections' own had a value for only 11, which missed by 0.02 eV on average, or as much as their size. Of the 16 classical barriers on the curves, 8 were under 0.1 eV, and the rest were 0.12 to 2.3 eV. So a high barrier or a small cross-section here doesn't show that the real capture is slow."}, "known_error": "A random sample, of 69 levels of 25 defects, was repeated in HSE06 in a cell about twice as large, at one k-point. In gaps over 2 eV the levels moved by 0.3% of the gap on average, the relaxation energies by 1.5% of their mean and the barriers by 5% of theirs. In narrower gaps those were 1.3%, 7% and 27%, the last mostly in a few cases. Cross-sections typically moved under twofold, but at worst by over 10⁵ (in Ge). By the later, fuller set of those repeats, about one in nine distances between the minima, and one in seven Huang–Rhys factors, moved by 10% or more. Searching 26 crossings in all coordinates changed their barriers by about 20% of their mean, and lowered 5 by over 0.1 eV. In a small cell, VASP's HSE06 repeated 172 sums of the two relaxation energies to 0.3% of their mean in the wider gaps, and to 0.5% in the narrower. In one more it ended in another electronic state, and was 55% higher. A barrier that rests on an extended curve is rough. Searching 61 defects again, with three times the random moves, found a lower state at 7 of their 183 stable charges (4%).", "definitions": "Q is the mass-weighted distance along the straight line from the higher charge's minimum (x = 0) to the lower's (x = 1). A charge's relaxation energy is its energy at the other's structure above its own minimum. Its phonon energy is from the cell's curvature along Q about that minimum, and its Huang–Rhys factor counts the phonons in its relaxation. A barrier on the curves is the least classical energy at which the two states meet, with the carrier at its band's edge. Tunnelling or a crossing off the line can make a real activation energy far lower, and a repulsive centre's field adds to it. Marcus's is (released − λ)²/4λ, for the mean relaxation energy λ, where the two are within twofold. A capture is inverted if it releases more than the final charge's relaxation energy. Light's energies are vertical ones, between the level and that band's edge. They're given where they lie in the gap and both charges keep the carrier on the defect, and don't show that it glows. A width is at half height, for a Gaussian. It takes one vibration along the line for all those in the cell, and so is narrower than they would give wherever soft and stiff ones both take part. A cross-section is for direct capture by many phonons alone, into one final structure, and is the coefficient over √(3kT/m), with the density-of-states mass. It leaves out capture through excited or hydrogen-like states, other vibrations, Auger capture and light, so a real one can be far larger. The carrier is taken to be in its band, though many oxides trap holes by themselves. A host's atom between the sites, with an empty site beside it, has sometimes just swung aside by about 1 Å, with its bonds whole. A small v is a vacancy.", "notes_with_values_in_HSE06_unless_they_name_another_method": ["Some of these results are doubtful; see the notes after them."], "band_gap_eV": {"HSE06": 3.14, "DD-r²SCAN": 3.5, "HISS": 3.68, "r²SCAN": 2.61}, "level_above_valence_band_eV": {"HSE06": 1.68, "DD-r²SCAN": 1.94, "HISS": 2.14, "r²SCAN": 1.37}, "distance_between_the_minima_u½Å": {"HSE06": 4.68, "DD-r²SCAN": 4.73, "HISS": 4.81, "r²SCAN": 4.65}, "longest_move_of_an_atom_Å": {"HSE06": 0.66, "DD-r²SCAN": 0.67, "HISS": 0.68, "r²SCAN": 0.66}, "part_of_each_relaxation_energy_from_ions_beyond_the_cell_eV": 0.09, "states": [{"charge": 1, "net_spin_μB": 2, "structure_in_HSE06": "One As lies on a 4-fold site of Si, with 4 C at 1.82 to 1.93 Å. One C lies 0.71 Å from a 4-fold site of C, with 1 C at 1.36 Å and 2 Si at 1.79 Å. Those two atoms are 2.66 Å apart. Of the host's other atoms, these have drawn apart: Si–C from 1.89 to 2.64 Å and Si–C from 1.89 to 2.55 Å.", "relaxation_energy_eV": {"HSE06": 1.34, "DD-r²SCAN": 1.47, "HISS": 1.66, "r²SCAN": 1.3}, "phonon_energy_meV": {"HSE06": 43, "DD-r²SCAN": 45, "HISS": 46, "r²SCAN": 43}, "Huang_Rhys_factor": {"HSE06": 30.0, "DD-r²SCAN": 32.0, "HISS": 35.0, "r²SCAN": 29.0}}, {"charge": 0, "net_spin_μB": 1, "structure_in_HSE06": "One C lies between the sites, with 1 C at 1.40 Å, 1 As at 1.77 Å and 3 Si at 1.99 to 2.22 Å. One As lies 0.46 Å from a 4-fold site of Si, with 4 C at 1.77 to 1.93 Å. Those two atoms are 1.77 Å apart.", "relaxation_energy_eV": {"HSE06": 1.0, "DD-r²SCAN": 0.99, "HISS": 1.0, "r²SCAN": 0.92}, "phonon_energy_meV": {"HSE06": 56, "DD-r²SCAN": 56, "HISS": 58, "r²SCAN": 55}, "Huang_Rhys_factor": {"HSE06": 17.0, "DD-r²SCAN": 17.0, "HISS": 16.0, "r²SCAN": 16.0}}], "electron_capture": {"reaction": "As_Si–C_i(+1) + e⁻ → As_Si–C_i(0)", "centre": "attractive", "energy_released_eV": {"HSE06": 1.47, "DD-r²SCAN": 1.56, "HISS": 1.54, "r²SCAN": 1.24}, "barrier_on_the_curves_eV": {"HSE06": "not found, as the level stops moving", "DD-r²SCAN": "not found, as the level stops moving", "HISS": "not found, as the level stops moving", "r²SCAN": "not found, as the level stops moving"}, "Marcus's_barrier_eV": {"HSE06": 0.02, "DD-r²SCAN": 0.02, "HISS": 0.01, "r²SCAN": 0.0}, "emitted_light_eV": {"HSE06": 0.46, "DD-r²SCAN": 0.57, "HISS": 0.54, "r²SCAN": 0.32}, "absorbed_light_that_frees_the_carrier_eV": {"HSE06": 2.81, "DD-r²SCAN": 3.04, "HISS": 3.2, "r²SCAN": 2.54}, "no_cross_section": "The curves give none."}, "hole_capture": {"reaction": "As_Si–C_i(0) + h⁺ → As_Si–C_i(+1)", "centre": "neutral", "energy_released_eV": {"HSE06": 1.68, "DD-r²SCAN": 1.94, "HISS": 2.14, "r²SCAN": 1.37}, "barrier_rests_on_an_extended_curve_in": "HSE06, DD-r²SCAN and HISS", "barrier_on_the_curves_eV": {"r²SCAN": 0.0}, "Marcus's_barrier_eV": {"HSE06": 0.05, "DD-r²SCAN": 0.1, "HISS": 0.12, "r²SCAN": 0.02}, "emitted_light_eV": {"HSE06": 0.33, "DD-r²SCAN": 0.46, "HISS": 0.48, "r²SCAN": 0.07}, "its_width_at_0_K_eV": {"DD-r²SCAN": 0.36, "HISS": 0.38}, "absorbed_light_that_frees_the_carrier_eV": {"HSE06": 2.68, "DD-r²SCAN": 2.93, "HISS": 3.14, "r²SCAN": 2.29}, "direct_multiphonon_cross_section_at_300_K_cm²": {"HSE06": 5.3e-16, "DD-r²SCAN": 1.3e-16, "HISS": 1.5e-16, "r²SCAN": 3.1e-15}, "its_range_among_the_hybrids_in_decades": 0.6, "in_HSE06": {"coupling_eV_per_u½Å": 0.0062, "coupling_taken_at": "As_Si–C_i(+1)", "Sommerfeld_factor_at_300_K": 1.0, "coefficient_at_300_K_cm³_per_s": 4.9e-09, "cross_section_cm²": {"150 K": 6.8e-16, "450 K": 5.1e-16}, "its_activation_energy_near_300_K_eV": -0.01}}, "agreement_between_methods": {"the_level_lies": {"in the gap's upper half": "HSE06, DD-r²SCAN, HISS and r²SCAN"}, "the_electron's_capture_is": {"inverted": "HSE06, DD-r²SCAN, HISS and r²SCAN"}, "the_hole's_capture_is": {"inverted": "HSE06, DD-r²SCAN, HISS and r²SCAN"}, "range_of_λ_among_the_hybrids_as_percent_of_its_mean": 12}, "atoms_in_HSE06": {"orbital_that_takes_the_carrier": "By Löwdin's projections at x = 0.5 and one k-point, which can make like atoms differ, it has 33% on C2 (mostly p), 18% on C1 (mostly p) and 6% on As1 (mostly p), and 4% on the half of the atoms that is furthest from the defect.", "bonds_and_near_distances_that_change_most_Å_from_+1_to_0": ["Si4–C2 2.745 → 1.985", "Si3–C1 2.602 → 1.886", "Si3–C2 1.796 → 2.158", "Si2–C2 2.550 → 2.222", "C6–Si4 1.900 → 2.098", "Si2–C1 1.791 → 1.870"], "columns": "atom | place at x = 0, in Å from the defect's middle | move to x = 1, in Å | moments at x = 0 and 1, in μB | Bader charges likewise", "nearest_atoms": ["C1 | 0.28 1.16 -0.59 | -0.46 0.14 0.24 | 0.58 0.13 | -1.43 -1.99", "As1 | -0.28 -1.16 0.59 | 0.07 -0.20 0.04 | 0.11 0.06 | 1.51 1.41", "C2 | -0.63 0.59 0.25 | 0.41 -0.19 0.48 | 0.51 0.35 | -1.21 -1.17", "Si1 | -0.10 0.91 -2.32 | -0.09 0.01 0.18 | 0.10 0.03 | 2.91 2.88", "Si2 | 1.57 1.87 0.43 | -0.17 0.02 0.01 | 0.10 0.05 | 2.89 2.87", "C3 | -1.83 -1.94 -0.17 | 0.02 -0.02 -0.02 | 0.03 0.02 | -2.36 -2.38", "C4 | -0.21 -1.02 2.49 | 0.01 -0.17 0.07 | 0.03 0.01 | -2.36 -2.32", "C5 | 1.35 -1.82 -0.18 | 0.05 -0.10 -0.01 | 0.00 0.03 | -2.33 -2.38", "Si3 | -1.96 1.75 0.59 | 0.17 0.11 -0.14 | 0.08 0.06 | 2.90 2.87", "Si4 | -0.22 0.85 2.95 | 0.02 -0.07 -0.27 | 0.03 0.02 | 2.83 2.84", "C6 | -0.20 0.84 4.85 | 0.00 -0.01 -0.07 | 0.00 0.00 | -2.84 -2.77"]}, "curves_in_HSE06": {"columns": "x | Q in u½Å | the cell's energy in eV above its own minimum, of As_Si–C_i(+1) | of As_Si–C_i(0). Brackets mark a point that the curve leaves out, as one charge's electrons are changing their state there or before it, and a dash one that wasn't obtained.", "points": ["-0.64 | -2.98 | 2.579 | 3.219", "-0.47 | -2.20 | 1.397 | 2.171", "-0.32 | -1.49 | 0.613 | 1.488", "-0.19 | -0.89 | 0.211 | 1.136", "0.00 | 0.00 | 0.000 | 0.914", "0.17 | 0.78 | 0.119 | 0.906", "0.33 | 1.56 | 0.375 | 0.906", "0.50 | 2.34 | 0.623 | 0.786", "0.67 | 3.12 | 0.795 | 0.507", "0.83 | 3.90 | 0.951 | 0.172", "1.00 | 4.68 | 1.256 | 0.000", "1.16 | 5.44 | (1.858) | 0.258", "1.24 | 5.81 | (2.293) | 0.624", "1.34 | 6.29 | – | 1.433", "1.44 | 6.76 | – | 2.639"]}, "host_crystal": {"primitive_cell_Å": ["3.0779 0.0000 0.0000", "-1.5390 2.6655 0.0000", "0.0000 0.0000 10.0772"], "supercell_matrix": [[0, 4, 0], [2, -1, -1], [-5, -2, 0]], "nearest_image_Å": 12.3, "means_over_directions_in_r²SCAN": {"optical_permittivity": 6.64, "static_permittivity": 10.0, "mean_longitudinal_optical_phonon_meV": 121}, "masses_of_one_band_and_valley_in_HSE06": {"electron": {"density_of_states": 0.35, "harmonic_mean": 0.34}, "hole": {"density_of_states": 1.6, "harmonic_mean": 0.68}}}, "notes_on_the_results": {"notes_with_values_in_HSE06_unless_they_name_another_method": ["This As_Si–C_i(+1) lies 0.10 eV above the lowest that was found at that charge, which lies on the quasi-cubic site of Si. The level between the two charges' lowest states, which needs a change of site, is at 1.77 eV from the valence band's edge.", "At the other charge's structure As_Si–C_i(+1) has a lower electronic state than the one whose values are given: by 0.35 eV in r²SCAN (net spin 0 μB).", "In the search for starts this pair at +1 lay above its separated parts at every Fermi level, so there it isn't bound, and would last only while they can't move.", "In HSE06, DD-r²SCAN, HISS and r²SCAN the level stops moving along the line before it reaches the conduction band. An excited state, which an extended curve may follow, or other motions could still take it there, so this doesn't show that electrons are captured slowly.", "In HSE06, DD-r²SCAN, HISS and r²SCAN an atom moves by over 0.6 Å, so one straight vibration describes the change only roughly."]}, "run_times": ["HSE06 relaxation and search for lower electronic states in our DFT code, 4 runs (161 atoms): 24 to 45 s each on one H100.", "HSE06 in our DFT code: both charges' relaxations, the points of both curves, and the searches for lower electronic states (161 atoms): 256 s on one H100.", "HSE06 relaxation of the perfect supercell, and band edges in the primitive cell, in our DFT code (160 atoms): 12 s on one H200.", "HSE06 electron–phonon couplings with the band edges in our DFT code (161 atoms): 139 s on one H100.", "DD-r²SCAN in our DFT code: both charges' relaxations, the points of both curves, and the searches for lower electronic states (161 atoms): 304 s on one H100.", "DD-r²SCAN relaxation of the perfect supercell, and band edges in the primitive cell, in our DFT code (160 atoms): 15 s on one H100.", "HISS in our DFT code: both charges' relaxations, the points of both curves, and the searches for lower electronic states (161 atoms): 396 s on one H100.", "HISS relaxation of the perfect supercell, and band edges in the primitive cell, in our DFT code (160 atoms): 33 s on one H200.", "r²SCAN in our DFT code: both charges' relaxations, the points of both curves, and the searches for lower electronic states (161 atoms): 1,482 s on 32 vCPUs (AMD EPYC 9755).", "r²SCAN relaxation of the perfect supercell, and band edges in the primitive cell, in our DFT code (160 atoms): 17 s on 32 vCPUs (AMD EPYC)."]}